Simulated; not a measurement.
{"material": "amorphous SiO₂/largely crystalline HfO₂ with an oxide layer of 50% Sc and 50% Te", "family": "dipole layers between amorphous silica and largely crystalline hafnia", "design": {"dopant": "Sc", "codopant": "Te", "share": 50}, "added_cations_1e14_per_cm2": {"Sc": 3.63, "Te": 3.63}, "method": "Learned potentials made this structure. NEP89 quenched the two films, and PET-MAD relaxed them, and then, with every mass set to 25 u, melted the middle of the stack at 5000 K, held it at 3200 K for 4.5 ps, cooled it to 1400 K in 9 ps and then to 100 K, and relaxed it. r²SCAN at 500 eV (PAW, Γ point, dipole correction) then relaxed it for up to 12 steps, towards 0.12 eV/Å. Atoms tagged 0 stayed where the potentials put them, and those tagged 2 moved as one body. The undoped stacks' and crystalline oxides' values were calculated beforehand in the DFT code, with the same PAW files. A threshold shift is the vacuum step of a blank, which is the same stack with a layer of HfO₂, less this stack's.", "check_against_measurements": "This method missed its check: for six elements, differences between mean shifts were 0.32 V off, where 0.25 was allowed and predicting no change gives 0.44. That supports a large change's direction, and not its size. The other quantities are unchecked. Measured with Sc alone, in other stacks: −0.05 V for a whole film of its oxide, with fixed charge taken out (Adachi et al., ECS Transactions 11(4), 157, 2007). No measured shift was compared for Te.", "limits": "There is no silicon channel, gate metal or fixed charge, and the layer was put at the interface by hand. The potentials have no explicit long-range electrostatics. PET-MAD's energies favour large dipoles more than r²SCAN's do, so it probably exaggerates differences between layers. The slab's free faces can set its gap. The melt's height is fixed by an assumed volume for each oxide, which the added thickness mostly repeats.", "note": "This is one small glass. Its step scatters from glass to glass by 0.6 to 1.2 V, depending on the layer, so only the mean of many is a prediction. A state's shares are as the DFT code divides it among the atoms, and another division would give other shares.", "zero_of_the_shifts": "The blank only adds HfO₂ to HfO₂, which should shift nothing, yet its vacuum step lies 0.26 ± 0.05 V from that of the stack with no layer, for an unknown cause. So the zero of these shifts is unsure by about that much, and those from the blank were mostly more negative than the measured ones.", "threshold_shift_of_all_cells_V": {"mean": -0.511, "standard_error": 0.065, "cells": 126, "mean_from_the_stack_with_no_layer": -0.248}, "r2SCAN": {"vacuum_step_hafnia_less_silica_eV": -1.246, "slab_gap_eV": 3.0, "highest_filled_state_shares": {"O": 0.94, "Si": 0.0, "Hf": 0.04, "Sc": 0.01, "Te": 0.0}, "lowest_empty_state_shares": {"O": 0.43, "Si": 0.0, "Hf": 0.05, "Sc": 0.03, "Te": 0.49}, "threshold_shift_V": 0.792, "largest_force_left_eV_per_angstrom": 0.06, "dopants": {"Sc": {"effective_coordination_number": 5.29, "oxygen_bond_angstrom": 2.092, "share_of_its_oxygens_on_Si": 0.37, "share_of_its_oxygens_on_Hf": 0.47}, "Te": {"effective_coordination_number": 3.3, "oxygen_bond_angstrom": 1.912, "share_of_its_oxygens_on_Si": 0.36, "share_of_its_oxygens_on_Hf": 0.43}}, "Si_O_Si_bridges": 41, "oxygens_on_one_Si": 14, "O_O_bonds": 0}, "structure_from_the_learned_potentials": {"cell_angstrom": [10.5, 10.5, 30.0], "elements": "O O Si Si Si O O O Si O O Si O O Si O Si O Si Si O O O O O Si O Si O O O O Si O Si Si O O Si O O O O Si O O O O O O Si O O Si O O O O O O Si O Si O Si Si O O O Si Si O O O O O O O Hf O O Hf O Hf O Hf Hf O Hf O Hf Hf O O Hf O O O Hf O O O O O O Hf O O Hf O O Hf O O Hf O Hf O Hf O Hf Hf Hf O Hf O Hf O O O Hf O O O O O O O O O Hf O O Hf Sc O Sc Te Sc O Te O Sc O Te Te O O O O O O O O O O", "tags": "1110001110011001101110100001111000000010001001111010111100111110101110002211112111212211122112112221222112211121111121111221221112121211221111121111111111111111111111", "positions_angstrom": [[2.179, 7.764, 11.6], [10.358, 1.224, 9.652], [1.145, 6.576, 11.354], [5.177, 0.056, 7.179], [10.236, 8.836, 7.565], [8.065, 0.122, 8.878], [5.826, 2.224, 13.2], [2.051, 0.635, 11.077], [7.691, 0.579, 11.913], [1.141, 4.42, 7.958], [4.697, 5.555, 5.998], [1.104, 3.704, 11.85], [8.818, 2.939, 14.222], [2.021, 5.082, 5.594], [1.091, 3.98, 6.392], [10.23, 6.918, 12.097], [1.011, 3.239, 17.415], [6.965, 6.523, 7.142], [9.403, 10.441, 9.785], [4.94, 4.842, 9.855], [1.054, 6.296, 9.747], [5.476, 10.496, 8.742], [8.158, 6.649, 9.593], [4.266, 1.364, 6.78], [8.49, 2.088, 7.149], [3.159, 6.142, 6.124], [2.283, 10.496, 5.808], [5.583, 9.788, 10.196], [1.474, 3.032, 10.398], [3.33, 4.937, 9.695], [5.693, 6.119, 10.55], [9.384, 10.019, 6.769], [2.674, 8.983, 6.322], [4.204, 9.258, 6.9], [2.622, 1.268, 6.792], [8.585, 3.684, 6.805], [8.774, 4.814, 7.986], [2.877, 6.382, 7.711], [1.469, 1.458, 9.839], [6.706, 0.15, 6.573], [2.934, 7.616, 5.44], [1.292, 8.655, 7.154], [1.78, 2.905, 13.096], [8.154, 0.487, 7.3], [1.854, 2.555, 6.214], [8.856, 10.122, 11.278], [1.703, 5.204, 11.998], [4.248, 5.065, 17.574], [5.286, 3.606, 10.873], [9.471, 7.399, 7.372], [5.803, 3.644, 12.424], [7.084, 4.106, 6.215], [7.624, 7.156, 12.154], [8.627, 3.324, 12.681], [6.256, 0.326, 11.256], [4.705, 4.528, 13.282], [10.009, 3.853, 5.959], [5.543, 4.683, 8.362], [3.078, 9.594, 13.276], [8.852, 6.137, 14.384], [8.973, 7.162, 13.065], [7.307, 4.3, 12.502], [3.468, 8.564, 12.141], [2.164, 1.002, 8.352], [7.002, 7.08, 10.628], [2.068, 5.464, 8.775], [9.99, 3.9, 12.033], [4.22, 9.216, 10.853], [4.576, 7.438, 16.101], [8.352, 6.4, 8.004], [6.032, 5.204, 6.888], [10.206, 9.215, 9.145], [9.357, 3.312, 22.915], [1.851, 10.173, 22.296], [10.368, 2.377, 16.678], [7.766, 4.357, 20.958], [5.378, 4.067, 19.578], [7.884, 3.219, 18.389], [3.294, 8.573, 22.745], [4.668, 3.043, 15.919], [7.943, 6.719, 19.275], [0.456, 0.047, 20.545], [9.936, 8.656, 24.56], [5.9, 3.612, 21.616], [1.882, 1.578, 24.221], [3.063, 1.536, 22.558], [7.553, 1.142, 18.55], [5.004, 5.74, 21.519], [4.101, 5.682, 19.484], [4.111, 3.355, 22.711], [8.669, 1.394, 22.711], [3.859, 0.897, 19.344], [2.235, 6.389, 18.705], [6.793, 4.729, 23.456], [5.968, 0.199, 21.686], [0.027, 8.421, 20.072], [9.748, 7.006, 22.674], [7.195, 7.72, 24.486], [5.919, 6.593, 23.535], [7.66, 9.009, 20.755], [9.862, 10.148, 22.42], [1.487, 3.528, 22.422], [1.963, 8.624, 24.375], [6.751, 2.112, 22.651], [9.161, 8.56, 13.894], [0.608, 6.899, 24.135], [1.705, 6.788, 22.436], [10.277, 5.216, 20.748], [8.794, 8.634, 18.897], [3.002, 7.898, 20.842], [1.874, 5.004, 24.444], [1.1, 3.31, 20.363], [9.457, 0.092, 18.965], [7.643, 0.234, 13.532], [5.75, 3.609, 17.509], [3.718, 10.199, 17.426], [8.702, 5.216, 22.676], [6.94, 4.766, 16.276], [8.805, 4.858, 19.288], [9.282, 7.965, 17.069], [1.299, 6.88, 20.405], [3.006, 5.149, 22.736], [0.494, 3.361, 24.116], [4.725, 1.756, 21.0], [8.364, 8.516, 23.081], [9.878, 1.396, 24.403], [5.325, 8.961, 17.153], [5.727, 10.003, 15.586], [5.182, 7.327, 18.902], [7.362, 10.31, 23.079], [6.242, 7.664, 20.576], [9.898, 5.187, 24.456], [7.08, 1.916, 16.353], [5.379, 8.364, 22.298], [7.404, 6.834, 22.081], [4.954, 9.886, 20.024], [3.924, 6.74, 23.796], [4.29, 10.497, 22.983], [2.067, 2.507, 18.47], [1.878, 10.159, 19.032], [5.43, 1.401, 14.97], [2.216, 1.518, 20.698], [5.458, 1.641, 18.353], [0.67, 10.246, 24.009], [8.6, 3.287, 16.13], [2.538, 4.892, 20.678], [3.033, 3.518, 14.669], [1.828, 9.918, 17.118], [2.092, 0.772, 13.061], [9.254, 5.289, 17.063], [8.127, 6.532, 16.208], [1.868, 8.144, 16.717], [2.762, 6.185, 16.738], [1.82, 4.195, 16.355], [4.929, 6.328, 14.294], [9.158, 10.3, 14.627], [6.578, 8.531, 10.112], [10.181, 1.864, 20.934], [3.202, 5.718, 14.783], [3.418, 1.486, 14.516], [8.236, 2.065, 11.721], [0.183, 4.019, 18.659], [4.498, 7.445, 12.833], [7.378, 1.142, 20.459], [0.187, 0.356, 13.8], [7.098, 9.583, 18.054]]}, "structure_after_r2SCAN": {"cell_angstrom": [10.5, 10.5, 30.0], "elements": "O O Si Si Si O O O Si O O Si O O Si O Si O Si Si O O O O O Si O Si O O O O Si O Si Si O O Si O O O O Si O O O O O O Si O O Si O O O O O O Si O Si O Si Si O O O Si Si O O O O O O O Hf O O Hf O Hf O Hf Hf O Hf O Hf Hf O O Hf O O O Hf O O O O O O Hf O O Hf O O Hf O O Hf O Hf O Hf O Hf Hf Hf O Hf O Hf O O O Hf O O O O O O O O O Hf O O Hf Sc O Sc Te Sc O Te O Sc O Te Te O O O O O O O O O O", "tags": "1110001110011001101110100001111000000010001001111010111100111110101110002211112111212211122112112221222112211121111121111221221112121211221111121111111111111111111111", "positions_angstrom": [[2.105, 7.778, 11.554], [10.341, 1.242, 9.624], [1.084, 6.594, 11.287], [5.177, 0.056, 7.179], [10.236, 8.836, 7.565], [8.065, 0.122, 8.878], [5.827, 2.201, 13.024], [1.992, 0.608, 11.036], [7.666, 0.562, 11.834], [1.141, 4.42, 7.958], [4.697, 5.555, 5.998], [1.056, 3.706, 11.714], [8.842, 2.957, 13.94], [2.021, 5.082, 5.594], [1.091, 3.98, 6.392], [10.157, 6.966, 11.97], [0.985, 3.311, 17.06], [6.965, 6.523, 7.142], [9.407, 10.446, 9.771], [4.91, 4.808, 9.823], [1.023, 6.313, 9.687], [5.476, 10.496, 8.742], [8.138, 6.636, 9.588], [4.266, 1.364, 6.78], [8.49, 2.088, 7.149], [3.159, 6.142, 6.124], [2.283, 10.496, 5.808], [5.518, 9.743, 10.159], [1.521, 3.029, 10.301], [3.305, 4.946, 9.709], [5.667, 6.047, 10.563], [9.384, 10.019, 6.769], [2.674, 8.983, 6.322], [4.204, 9.258, 6.9], [2.622, 1.268, 6.792], [8.585, 3.684, 6.805], [8.774, 4.814, 7.986], [2.877, 6.382, 7.711], [1.456, 1.451, 9.797], [6.706, 0.15, 6.573], [2.934, 7.616, 5.44], [1.292, 8.655, 7.154], [1.682, 2.891, 12.967], [8.154, 0.487, 7.3], [1.854, 2.555, 6.214], [8.856, 10.105, 11.257], [1.617, 5.213, 11.938], [4.19, 5.161, 17.199], [5.248, 3.501, 10.729], [9.471, 7.399, 7.372], [5.786, 3.614, 12.258], [7.084, 4.106, 6.215], [7.534, 7.204, 12.088], [8.59, 3.32, 12.41], [6.222, 0.193, 11.267], [4.687, 4.51, 13.082], [10.009, 3.853, 5.959], [5.543, 4.683, 8.362], [3.008, 9.577, 13.234], [8.832, 6.148, 14.208], [8.912, 7.216, 12.934], [7.276, 4.301, 12.288], [3.393, 8.597, 12.056], [2.164, 1.002, 8.352], [6.936, 7.052, 10.571], [2.068, 5.464, 8.775], [9.937, 3.889, 11.733], [4.104, 9.256, 10.754], [4.505, 7.503, 15.771], [8.352, 6.4, 8.004], [6.032, 5.204, 6.888], [10.206, 9.215, 9.145], [9.319, 3.412, 22.513], [1.813, 10.273, 21.894], [10.35, 2.425, 16.352], [7.722, 4.446, 20.575], [5.312, 4.158, 19.216], [7.85, 3.296, 18.043], [3.256, 8.673, 22.342], [4.672, 3.102, 15.625], [7.896, 6.807, 18.898], [0.434, 0.146, 20.137], [9.897, 8.756, 24.157], [5.87, 3.7, 21.239], [1.844, 1.678, 23.819], [3.024, 1.636, 22.156], [7.538, 1.214, 18.171], [4.97, 5.857, 21.116], [4.044, 5.777, 19.09], [4.073, 3.455, 22.308], [8.63, 1.493, 22.308], [3.829, 0.998, 18.946], [2.176, 6.492, 18.32], [6.754, 4.829, 23.053], [5.935, 0.286, 21.287], [-0.0, 8.535, 19.7], [9.71, 7.106, 22.272], [7.156, 7.819, 24.084], [5.881, 6.693, 23.132], [7.631, 9.093, 20.388], [9.824, 10.248, 22.017], [1.448, 3.628, 22.019], [1.924, 8.724, 23.972], [6.712, 2.208, 22.27], [9.043, 8.592, 13.795], [0.57, 6.999, 23.732], [1.667, 6.888, 22.034], [10.239, 5.323, 20.367], [8.76, 8.723, 18.54], [2.961, 8.003, 20.434], [1.836, 5.103, 24.042], [1.086, 3.397, 19.978], [9.413, 0.181, 18.575], [7.664, 0.34, 13.466], [5.71, 3.712, 17.19], [3.707, 10.311, 17.027], [8.663, 5.316, 22.274], [6.922, 4.822, 15.958], [8.778, 4.941, 18.92], [9.242, 8.035, 16.719], [1.247, 6.983, 20.015], [2.967, 5.249, 22.333], [0.456, 3.461, 23.713], [4.686, 1.841, 20.607], [8.326, 8.616, 22.679], [9.839, 1.496, 24.001], [5.269, 8.99, 16.872], [5.755, 9.985, 15.305], [5.154, 7.399, 18.507], [7.323, 10.409, 22.677], [6.199, 7.754, 20.187], [9.86, 5.287, 24.054], [7.112, 1.929, 16.039], [5.34, 8.464, 21.895], [7.364, 6.933, 21.689], [4.918, 9.966, 19.602], [3.885, 6.839, 23.394], [4.251, 10.597, 22.58], [2.081, 2.612, 18.086], [1.816, 10.279, 18.581], [5.409, 1.388, 14.767], [2.181, 1.603, 20.299], [5.426, 1.73, 17.97], [0.631, 10.346, 23.607], [8.584, 3.36, 15.816], [2.494, 4.995, 20.282], [3.037, 3.572, 14.41], [1.831, 10.054, 16.672], [2.021, 0.763, 12.996], [9.199, 5.377, 16.792], [8.059, 6.599, 15.942], [1.842, 8.275, 16.331], [2.662, 6.281, 16.366], [1.76, 4.291, 16.01], [4.913, 6.362, 14.066], [9.107, 10.298, 14.574], [6.452, 8.453, 9.988], [10.158, 1.959, 20.532], [3.172, 5.769, 14.461], [3.379, 1.499, 14.362], [8.146, 2.047, 11.493], [0.152, 4.078, 18.297], [4.5, 7.508, 12.65], [7.347, 1.234, 20.088], [0.152, 0.305, 13.764], [7.06, 9.643, 17.731]]}, "run_times": ["melt and quench of 2 cells with the learned potential PET-MAD, 64 runs (166 atoms): 2,055 to 4,814 s each on 4 vCPUs (AMD EPYC, Intel Xeon).", "r²SCAN relaxation, 128 runs (166 atoms): 116 to 928 s each on 16 vCPUs (AMD EPYC, Intel Xeon).", "HSE06 single point, 4 runs (166 atoms): 445 to 542 s each on 16 vCPUs (AMD EPYC)."]}